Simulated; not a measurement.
{"step": "Si–O + H₂O → Si–OH + H–O", "site": "one of the stack's own Si–O bonds", "place": "1.4 Å into the amorphous SiO₂ from interface 2, the first interface of SiO₂ with HfO₂", "stack": "HfO₂/nitrided SiO₂ on Si(001)", "series": ["the reactions of one bond (at Si138–O270, one of the stack's own Si–O bonds) in a stack of HfO₂/nitrided SiO₂ on Si(001), by the reagent", "the step X–Y + H₂O → X–OH + H–Y (X and Y are the bond's own atoms), at the bonds of one interface in a stack of HfO₂/nitrided SiO₂ on Si(001), at interface 2, the first interface of SiO₂ with HfO₂"], "model": "The clean cell has 291 atoms and is 10.9 × 10.9 Å in the plane. It repeats 16 Å of Si, 6 Å of amorphous SiO₂, 11 Å of amorphous HfO₂ and 6 Å of amorphous SiO₂, with no vacuum. The cell is a periodic stack of 16 Å of Si(001), at its own r²SCAN lattice in the plane, and 11 Å of amorphous HfO₂, of about 9.5 g/cm³, with 6 Å of amorphous SiO₂ between them on each side. Each SiO₂ layer was melted with four N atoms (3.4×10¹⁴ cm⁻²) among its 14 Si, and all ended within about 2 Å of the HfO₂, bonded to both Si and Hf. The band edges are taken as the pure oxides'. The channel's two faces have 24 Si–O and 4 Si–H bonds, and 2 Si–Si between their own atoms. The film has just enough oxygen to close every shell. The learned potentials NEP89 and PET-MAD melted the film and cooled it over about 160 ps, with restraints that kept the faces' chosen bonds, the layers and a small dipole, and kept it from crystallising. It was chosen from several such quenches for a clean gap and a weak field in the channel, in r²SCAN. r²SCAN made and undid 72 defects in it, to let it settle, and relaxed its atoms and its period. A real interface has many local structures, and this is only one model.", "method": "Plane-wave PAW DFT in our DFT code, with waves that fade out about a cutoff of 510 eV and end at 561, the one k-point (¼, ¼, ¼) and 0.01 eV of Gaussian smearing. A model of springs sketched routes for this step, with its possible partners and the sides from which they meet. PET-MAD and another learned potential followed those, and proposed 3 routes. The meta-GGA r²SCAN took a single point at each one's top, and relaxed the ends of each, with all atoms free in a fixed lattice. It ran a climbing-image nudged elastic band of five inner images on 1 of them. The screened hybrid HSE06 then relaxed that route's ends and band again. The values in the double range-separated hybrid HISS are single points on HSE06's structures. The values in r²SCAN+rVV10 and the GGA RPBE are single points on r²SCAN's structures. The periodic images of each stage's fitted dipole are removed by this study's own model of layered dielectrics. Every functional's start, top and end were solved with a search for lower electronic states. This is one step at one site of one model, and another mechanism can be lower. The energies have no vibrations, tunnelling or temperature.", "known_errors": "Against 10 measured activation energies of H₂'s reaction with dangling bonds and of the H's loss, with zero-point terms, HSE06 was 0.35 eV off on average (16% of their size). That missed our marks, but beat predicting no change between like cases. The others' mean misses were: HISS 0.36 eV (17%), r²SCAN 0.39 eV (18%). At the Si and Ge of a channel, its barriers counted from H₂ in the gas were on average 0.33 eV too low (21%), and its energies to free an H atom 0.48 eV too high (18%). Some of the measured barriers count from H₂ dissolved in the oxide, which could move that first error by 0.1 eV (6%) either way. Those are all in Si, SiGe, SiC or SiO₂, and no other material's, passivant's or step's energy was checked. In 162 cases drawn at random, a wider search from another seed found a top over 0.1 eV lower in r²SCAN for 11, by up to 1.05 eV (65% of its barrier). In 124 cases, VASP's r²SCAN barrier on the same structures differed by 0.01 eV on average (0.9%).", "notes": ["In r²SCAN another route's start, with the reactants placed otherwise, lies 0.29 eV under this one's, so the barrier from there is that much higher.", "The two paths differ in whether N159–Hf205 changes, so some of the functionals' spread may come from that."], "conventions": "The reaction energy is the end's less the start's. Each is this route's own local minimum, with the reactants or the products side by side, and their lowest form can lie well under it. Atoms keep their numbers in the clean stack, but for added ones and the site's own H, which follow those, and z runs across the layers. Each near atom is given in one periodic image, so a bond may cross the cell's edge. An IAO charge is an atom's charge in our DFT code's intrinsic atomic orbitals.", "bonds_in_HSE06": {"broken": ["Si138–O270", "Hf149–O286", "O292–H294"], "formed": ["Si138–O292", "O270–H294"]}, "barrier_eV": {"HSE06": 1.04, "HISS": 1.05, "r²SCAN": 1.04, "r²SCAN+rVV10": 1.04, "RPBE": 1.08}, "reverse_barrier_eV": {"HSE06": 0.41, "HISS": 0.38, "r²SCAN": 0.41, "r²SCAN+rVV10": 0.4, "RPBE": 0.47}, "reaction_energy_eV": {"HSE06": 0.62, "HISS": 0.67, "r²SCAN": 0.63, "r²SCAN+rVV10": 0.63, "RPBE": 0.62}, "eV over the neutral site alone and H₂O in the gas": {"start": {"HSE06": -0.03, "HISS": -0.1, "r²SCAN": -0.25, "r²SCAN+rVV10": -0.46, "RPBE": 0.35}, "top": {"HSE06": 1.0, "HISS": 0.95, "r²SCAN": 0.79, "r²SCAN+rVV10": 0.58, "RPBE": 1.43}, "end": {"HSE06": 0.59, "HISS": 0.57, "r²SCAN": 0.38, "r²SCAN+rVV10": 0.17, "RPBE": 0.96}}, "agreement_of_the_functionals": {"spread_of_the_barrier": "0.04 eV, or 4% of HSE06's barrier", "all_give_the_reaction_energy_one_sign": true}, "paths": {"HSE06": {"distance_along_it_angstrom": [0.0, 1.16, 2.41, 3.6, 4.8, 6.11, 7.33], "uncorrected_energy_eV": [0.0, 0.18, 0.5, 0.63, 1.03, 0.83, 0.61], "lengths_angstrom": {"Si138–O270": [1.73, 1.74, 1.74, 1.79, 2.38, 2.98, 3.06], "Si138–O292": [3.66, 3.17, 2.39, 2.03, 1.86, 1.82, 1.68], "Hf149–O286": [2.63, 2.64, 2.68, 2.68, 2.79, 3.01, 3.11], "O270–H294": [3.78, 3.57, 3.17, 2.78, 2.66, 2.04, 1.03], "O292–H294": [0.96, 0.96, 0.96, 0.96, 0.97, 0.97, 1.47]}}, "r²SCAN": {"distance_along_it_angstrom": [0.0, 1.16, 2.37, 3.7, 4.84, 6.21, 7.36], "uncorrected_energy_eV": [0.0, 0.17, 0.5, 0.67, 1.03, 0.82, 0.62], "lengths_angstrom": {"Si138–O270": [1.74, 1.74, 1.74, 1.8, 2.36, 3.0, 3.07], "Si138–O292": [3.65, 3.18, 2.46, 2.03, 1.87, 1.82, 1.69], "Hf149–O286": [2.58, 2.58, 2.61, 2.63, 2.74, 2.98, 3.08], "N159–Hf205": [2.7, 2.85, 2.97, 3.05, 3.1, 3.12, 3.09], "O270–H294": [3.77, 3.62, 3.19, 2.77, 2.67, 2.0, 1.03], "O292–H294": [0.96, 0.96, 0.96, 0.97, 0.97, 0.98, 1.47]}}}, "hydrogen's_vibrations_in_r²SCAN": {"moving_atoms_with_all_others_held": ["H294"], "harmonic_modes_per_cm": {"start": [367, 1134, 3707], "top": [470, 1184, 3593], "end": [958, 1336, 2431]}, "note": "The top's unstable mode needs atoms that are held here, so it isn't among these, and the top's zero-point term keeps a mode too many.", "zero_point_energy_to_add_eV": {"barrier": {"H": 0.002, "D": 0.002}, "reverse_barrier": {"H": 0.032, "D": 0.023}, "reaction_energy": {"H": -0.03, "D": -0.021}}}, "rates": {"about": "Estimates as (kT/h) exp(−barrier/kT), with any zero-point term above, and with no entropy or tunnelling. They are for atoms that already lie as at that end, so the supply of a reactant isn't in them. A barrier under 0.15 eV has none, nor has a path with no top between its ends, or an end that is held or that lies over a dip. The isotope ratio is from the harmonic partition functions of the modes above. An error of 0.1 eV is a factor of 18 at 125 °C, and of 6 at 400 °C.", "forward at 125 °C": {"log10_per_second": {"HSE06": -0.3, "HISS": -0.4, "r²SCAN": -0.3, "r²SCAN+rVV10": -0.3, "RPBE": -0.8}, "spread_in_decades": 0.5, "rate_over_that_with_D_for_every_moving_H": 1.0}, "forward at 400 °C": {"log10_per_second": {"HSE06": 5.3, "HISS": 5.3, "r²SCAN": 5.3, "r²SCAN+rVV10": 5.3, "RPBE": 5.0}, "spread_in_decades": 0.3, "rate_over_that_with_D_for_every_moving_H": 1.0}, "reverse at 125 °C": {"log10_per_second": {"HSE06": 7.3, "HISS": 7.7, "r²SCAN": 7.3, "r²SCAN+rVV10": 7.5, "RPBE": 6.6}, "spread_in_decades": 1.1, "rate_over_that_with_D_for_every_moving_H": 0.7}, "reverse at 400 °C": {"log10_per_second": {"HSE06": 9.8, "HISS": 10.1, "r²SCAN": 9.8, "r²SCAN+rVV10": 9.9, "RPBE": 9.4}, "spread_in_decades": 0.7, "rate_over_that_with_D_for_every_moving_H": 0.8}}, "electrons_in_HSE06": {"gap of Si, eV": 1.13, "start": {"iao_charges": {"O292": -0.8, "H293": 0.39, "H294": 0.38, "Si138": 1.73, "O270": -0.89}}, "top": {"iao_charges": {"O292": -0.67, "H293": 0.4, "H294": 0.43, "Si138": 1.73, "O270": -0.89}}, "end": {"iao_charges": {"O292": -0.81, "H293": 0.42, "H294": 0.4, "Si138": 1.73, "O270": -0.8}}}, "ends_in_HSE06": {"start": [{"atom": "O292", "bonds_angstrom": {"H294": 0.958, "H293": 0.966}, "bond_angles_degrees": [104.0]}, {"atom": "H293", "bonds_angstrom": {"O292": 0.966}}, {"atom": "H294", "bonds_angstrom": {"O292": 0.958}}, {"atom": "Si138", "bonds_angstrom": {"O139": 1.61, "O132": 1.623, "N254": 1.649, "O270": 1.731}, "bond_angles_degrees": [97.8, 104.0, 108.0, 113.6, 113.7, 117.4]}, {"atom": "O270", "bonds_angstrom": {"Si147": 1.625, "Si138": 1.731, "Hf123": 2.489}, "bond_angles_degrees": [89.2, 122.4, 131.5]}], "end": [{"atom": "O292", "bonds_angstrom": {"H293": 0.968, "Si138": 1.681}, "bond_angles_degrees": [121.4]}, {"atom": "H293", "bonds_angstrom": {"O292": 0.968}}, {"atom": "H294", "bonds_angstrom": {"O270": 1.027}}, {"atom": "Si138", "bonds_angstrom": {"O139": 1.614, "O132": 1.639, "N254": 1.679, "O292": 1.681}, "bond_angles_degrees": [97.9, 107.8, 108.0, 110.0, 112.8, 119.8]}, {"atom": "O270", "bonds_angstrom": {"H294": 1.027, "Si147": 1.647, "Hf123": 2.288}, "bond_angles_degrees": [102.9, 104.5, 131.2]}]}, "near_atoms_in_HSE06_angstrom": {"start": {"H294": [-1.15, 0.42, -1.71], "O292": [-2.09, 0.41, -1.94], "H293": [-2.51, 0.02, -1.16], "O259": [-0.57, -2.3, 0.62], "Si138": [0.27, 2.48, -0.05], "O139": [0.67, 1.19, -0.93], "O270": [0.1, 1.85, 1.56], "O252": [-2.69, -0.67, 0.5], "Si120": [1.63, 0.67, -2.13], "O104": [0.6, 0.12, -3.2], "O164": [2.62, -0.53, -1.75], "Si236": [-2.16, -2.17, 0.89], "O134": [3.02, 1.06, 0.97], "Si147": [-1.3, 1.93, 2.38], "O132": [-1.15, 3.14, -0.48], "O286": [-2.53, 2.05, 1.31], "N254": [1.53, 3.5, 0.24], "O227": [-1.78, 0.56, 3.14], "Hf123": [2.37, 2.7, 2.09], "Hf149": [-3.45, -0.22, 2.26], "Si212": [-2.58, 3.38, 0.29], "O99": [-1.15, -1.7, -3.79], "H101": [-2.36, 2.72, -2.9], "Si93": [-0.18, -0.57, -4.42], "O246": [-1.3, 3.13, 3.46], "O200": [1.64, 2.57, 4.04], "Si125": [1.66, 5.1, 0.71], "Si90": [-2.99, 2.05, -4.04], "O202": [-0.43, 1.27, 5.29], "O97": [-4.21, 1.01, -3.6]}, "top, those over 0.1 Å from the start": {"H294": [0.0, 0.0, 0.0], "O292": [-0.59, 0.73, -0.21], "H293": [-1.52, 0.4, 0.05], "O259": [-0.63, -2.2, 0.56], "Si138": [0.2, 2.42, -0.31], "O139": [1.2, 1.78, -1.38], "O270": [0.23, 1.77, 1.97], "O252": [-2.65, -0.52, 0.53], "Si120": [1.72, 0.64, -2.37], "O104": [0.41, 0.02, -3.03], "Si236": [-2.24, -2.08, 0.87], "Si147": [-1.25, 1.98, 2.5], "O132": [-1.21, 3.16, -0.65], "O286": [-2.39, 2.19, 1.34], "N254": [1.23, 3.51, 0.43], "O227": [-1.91, 0.65, 3.2], "Hf123": [2.17, 2.67, 2.16], "Hf149": [-3.54, -0.16, 2.33], "O99": [-1.25, -1.68, -3.82], "H101": [-2.28, 2.46, -2.88], "O246": [-1.37, 3.22, 3.55], "O200": [1.63, 2.68, 4.2], "Si125": [1.51, 5.1, 0.8], "Si90": [-2.95, 1.96, -4.1], "O97": [-4.08, 0.85, -3.61]}, "end, those over 0.1 Å from the start": {"H294": [0.29, 1.05, 1.35], "O292": [-0.06, 1.01, -0.08], "H293": [-0.94, 0.62, -0.18], "Si138": [0.28, 2.57, -0.6], "O139": [1.21, 2.18, -1.86], "O270": [0.31, 1.5, 2.27], "O252": [-2.6, -0.52, 0.6], "Si120": [1.65, 0.74, -2.46], "O104": [0.3, 0.0, -2.91], "O164": [2.54, -0.39, -1.71], "O134": [2.95, 1.08, 1.04], "Si147": [-1.24, 1.98, 2.53], "O132": [-1.15, 3.34, -0.85], "O286": [-2.14, 2.3, 1.24], "N254": [1.21, 3.44, 0.49], "O227": [-2.0, 0.7, 3.2], "Hf123": [2.27, 2.69, 2.2], "Hf149": [-3.56, -0.25, 2.32], "Si212": [-2.41, 3.56, 0.19], "O99": [-1.28, -1.68, -3.83], "H101": [-2.32, 2.47, -2.88], "O246": [-1.28, 3.24, 3.54], "O200": [1.68, 2.7, 4.22], "Si125": [1.53, 5.07, 0.78], "Si90": [-2.98, 1.96, -4.1], "O97": [-4.11, 0.85, -3.61]}}, "run_times": ["r²SCAN relaxation in our DFT code (291 atoms): 240 s on 16 vCPUs (AMD EPYC).", "r²SCAN single point with a search for lower states in our DFT code, 4 runs (291 to 294 atoms): 420 to 677 s each on 32 vCPUs (AMD EPYC).", "sketches of the reaction's routes from a model of springs: 4 s on 2 vCPUs (AMD EPYC).", "searches for saddles and their ends with a learned potential, and not DFT (294 atoms): 95 s on one shared H100.", "r²SCAN single point in our DFT code, 3 runs (294 atoms): 87 to 127 s each on 16 vCPUs (AMD EPYC).", "r²SCAN relaxation of a reaction's end in our DFT code, 6 runs (294 atoms): 337 to 772 s each on 16 vCPUs (AMD EPYC, AMD EPYC 9755, Intel Xeon).", "search of the reaction's routes with the learned potential PET-MAD (294 atoms): 1,226 s on 16 vCPUs (AMD EPYC).", "r²SCAN elastic band in our DFT code (294 atoms): 3,760 s on 32 vCPUs (Intel Xeon).", "HSE06 relaxation in our DFT code (291 atoms): 523 s on 32 vCPUs (AMD EPYC).", "HSE06 single point with a search for lower states in our DFT code (291 atoms): 76 s on one H200.", "HSE06 relaxation of a reaction's end in our DFT code, 2 runs (294 atoms): 665 to 1,129 s each on 32 vCPUs (AMD EPYC, Intel Xeon).", "HSE06 elastic band in our DFT code (294 atoms): 201 s on one H100.", "HSE06 single point with a search for lower states in our DFT code, 3 runs (294 atoms): 75 to 90 s each on one H100.", "HISS single point with a search for lower states in our DFT code, 3 runs (294 atoms): 99 to 117 s each on one H100.", "HISS single point with a search for lower states in our DFT code (291 atoms): 112 s on one H200.", "RPBE single point with a search for lower states in our DFT code, 3 runs (294 atoms): 125 to 204 s each on 32 vCPUs (AMD EPYC, Intel Xeon).", "RPBE single point with a search for lower states in our DFT code (291 atoms): 13 s on one H100.", "r²SCAN+rVV10 single point with a search for lower states in our DFT code, 3 runs (294 atoms): 150 to 441 s each on 32 vCPUs (AMD EPYC, Intel Xeon).", "r²SCAN+rVV10 single point with a search for lower states in our DFT code (291 atoms): 27 s on one H100.", "r²SCAN displacements of hydrogen in our DFT code, 3 runs (294 atoms): 398 to 559 s each on 16 vCPUs (Intel Xeon)."]}